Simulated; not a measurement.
{"formula": "RbAgZnCl4", "space_group": "P2_1/m", "property": "band gap", "method": {"name": "HSE06, without phonons or spin–orbit coupling, but for the values that name the coupling", "program": "dft"}, "notes": ["Coordinates of k are in the reciprocal axes of the conventional cell."], "structure": {"cell": {"a": 6.188, "b": 6.965, "c": 8.809, "beta": 107.67}, "sites": [["Rb", "2e", 0.2458, 0.25, 0.4331], ["Ag", "2e", 0.3156, 0.25, 0.9684], ["Zn", "2e", 0.7094, 0.25, 0.8194], ["Cl", "2e", 0.8509, 0.25, 0.6131], ["Cl", "2e", 0.9618, 0.25, 0.0615], ["Cl", "4f", 0.4582, -0.0006, 0.7819]], "relaxed_in": "r²SCAN+rVV10", "starting_structure": "a calculated one from the Alexandria database"}, "values": {"band_gap_eV": 4.56, "gap_type": "indirect, but nearly direct", "valence_top_at": "zone-boundary point k = (0, 0, 0.5)", "conduction_bottom_at": "Γ", "least_direct_gap_eV": 4.59, "least_direct_gap_at": "Γ", "band_gap_with_spin_orbit_eV": 4.53}, "ground_state": {"method": "r²SCAN+rVV10", "program": "dft", "energy_above_hull_meV_per_atom": 17, "band_gap_eV": 3.55, "magnetic_order": "none"}, "notes_on_the_results": {"notes": ["The gap with spin–orbit coupling is HSE06's, less the 0.03 eV that the coupling takes from the gap in r²SCAN on this structure."], "on_the_method": {"known_error": "In our tests on ten ionic halides to which it gave 4 to 6 eV, HSE06 was 1.1 to 2.6 eV narrower than the measured band gap."}}, "run_times": {"this_property": ["HSE06 single point with band energies (14 atoms, 18 k-points, bands at 7 k-points): 24 s on 16 vCPUs (Intel Xeon).", "r²SCAN single point (14 atoms, 24 k-points): 18 s on 4 vCPUs (Intel Xeon).", "r²SCAN single point (14 atoms, 120 k-points): 12 s on 16 vCPUs (Intel Xeon).", "r²SCAN single point with band energies (14 atoms, 24 k-points, bands at 85 k-points): 17 s on 16 vCPUs (Intel Xeon).", "r²SCAN single point with band energies (14 atoms, 24 k-points, bands at 30 k-points): 26 s on 4 vCPUs (Intel Xeon).", "r²SCAN+SOC single point with band energies (14 atoms, 24 k-points, with a search for the band edges over many further k-points): 14 s on 16 vCPUs (Intel Xeon).", "Together these used 21 vCPU-minutes.", "Of these, the runs added for a study of the band edges with spin–orbit coupling (methods run: r²SCAN, r²SCAN+SOC) used 14 vCPU-minutes.", "A calculation may also rest on runs that weren't added for it."]}}